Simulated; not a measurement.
{"formula": "CuI", "space_group": "F-43m", "property": "the elastic constants, and the bulk, shear and Young's moduli, in a hybrid", "method": {"name": "small strains in a hybrid, starting from the crystal as relaxed in HSEsol", "program": "dft", "run_in": "HSEsol", "as_run": ["The DFT code strained the relaxed crystal in HSEsol. Its stresses are corrected for a coarse k-mesh by runs of r²SCAN."], "in_general": "The crystal is strained slightly along each independent direction, in the hybrid that relaxed it and its own magnetic order. Each cell's atoms are relaxed on a coarse k-mesh, and r²SCAN's change of stress on a fine one corrects for that, except in a magnetic or correlated insulator, or where a strain nearly closes r²SCAN's gap. The moduli are Hill's means at 0 K. The DFT code relaxes the crystal and each strained cell's atoms, and gives the stresses. Our own scripts combine them and fit the constants."}, "notes": ["The DFT code strained the relaxed crystal in HSEsol. Its stresses are corrected for a coarse k-mesh by runs of r²SCAN."], "values": {"bulk_modulus_in_GPa": 44, "shear_modulus_in_GPa": 16, "Young's_modulus_in_GPa": 42}, "structure": {"cell": {"a": 5.992}, "sites": [["Cu", "4a", 0, 0, 0], ["I", "4c", 0.25, 0.25, 0.25]], "relaxed_in": "HSEsol", "starting_structure": "a measured one from the Crystallography Open Database"}, "notes_on_the_results": {"notes": ["Elastic constants in GPa (atoms relaxed under strains of about 1%): C₁₁ = 56.2, C₁₂ = 37.6, C₄₄ = 22.0.", "A polycrystal, by Hill's mean: bulk modulus 43.8 GPa, shear modulus 15.6 GPa, Young's modulus 41.8 GPa, Poisson's ratio 0.34.", "Held at the hybrid's lattice and not its own, and with its atoms relaxed, r²SCAN gives a bulk modulus of 47.4 GPa and a shear modulus of 15.7 GPa."]}, "run_times": {"this_calculation": ["r²SCAN relaxation in a fixed cell for the elastic constants, 3 runs (2 atoms, 7×7×7 k-mesh): from 4 s (1 step) to 17 s (3 steps) on 4 vCPUs (AMD EPYC), summing to 37 s.", "HSEsol relaxation in a fixed cell for the elastic constants, 2 runs (2 atoms, 5×5×5 k-mesh, 2 steps): 15 to 16 s each on 16 vCPUs (Intel Xeon).", "r²SCAN single point for the elastic constants, 4 runs (2 atoms): from 2 s (5×5×5 k-mesh) to 3 s (7×7×7 k-mesh) on 4 vCPUs (AMD EPYC), summing to 10 s.", "Together these used 11 vCPU-minutes."]}}